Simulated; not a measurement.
{"film": "Rh", "face": "Rh(111)", "precursor": "Rh(C2H4)2Cp", "co_reactants": ["NH3", "H2"], "abbreviations": {"CpH": "cyclopentadiene, C5H6", "Cp": "cyclopentadienyl, C5H5"}, "about": "A calculated cycle of thermal atomic layer deposition (ALD), in growth on one face of the film itself, so it says nothing of nucleation on another material. Its values are calculated, and use a measurement only where they say so. The precursor and the process may never have been tried, and volatility wasn't calculated. * marks an adsorbed species, (g) a gas and (s) a solid. Formulas show which atoms are joined, and no multiple bonds.", "caveat": "In rev-vdW-DF2's tests of this slab with Cl, CO and an adatom, a finer k-mesh than the energies' moved an energy of adsorption by up to 0.01 eV (0.6%), a wider cell (where the site was the same) by 0.04 eV (2.1%), and more held layers by 0.06 eV (3.0%), where the percentages are of those energies' mean size. The clean slab has no moment in rev-vdW-DF2, but r²SCAN+rVV10 has a magnetic state that is 3 meV an atom lower, which isn't used.", "series": ["Thermal ALD on Rh(111) with NH3 and then H2, in which the metal's precursor changes", "Thermal ALD on Rh(111) from Rh(C2H4)2Cp, in which the co-reactant changes", "Thermal ALD from Rh(C2H4)2Cp and NH3 and then H2, in which the film or its face changes"], "conditions": "Rh(C2H4)2Cp at 10 Pa for 2 s, then NH3 at 100 Pa for 10 s, then H2 at 100 Pa for 10 s, each followed by 5 s in vacuum.", "method": {"slab": "The slab was cut from the crystal at rev-vdW-DF2's lattice (a = 3.811 Å), and is 6.6 Å thick, with its lowest 50% of atoms held.", "dft": "Plane-wave PAW DFT in our DFT code. Each adsorbed fragment and each step was calculated alone on a slab about 11 to 14 Å wide. Learned potentials proposed poses and paths, and rev-vdW-DF2 gave the structures and the adsorbates' harmonic vibrations. r²SCAN+rVV10, optB88-vdW and RPBE are single points on those. optB88-vdW is close kin to rev-vdW-DF2, so their agreement shows little. RPBE has no dispersion, and can leave a molecule unbound on those structures, which acts as a false barrier to its landing, so its kinetics means little for bulky precursors.", "network": "The steps were listed by rule: the loss of each ligand, the scissions of small fragments, chosen transfers of H and of ligands, and the ways to volatile products. A step outside that list may be faster. A metal complex or silane that any of our cycles doses is taken only in the pose in which it lands, even where a step makes it on the face. Some have a form that is lower by 0.2 to about 2 eV, so such a step can be far too slow. A larger ligand breaks down only by the one or two routes that a rough search with the learned potential PET-MAD found easiest, and takes H in one order. That choice matters: for one Ru precursor, adding other cycles' carbon fragments cut the growth 7 to 600 times, and the precursor's own deposition thousands of times.", "rates": "Harmonic transition-state theory, on the adsorbates' own modes less a saddle's lowest, with those under 50 cm⁻¹ raised to that, and ideal gases with their full entropy. There's no tunnelling, and equivalent paths count once. Diffusion and a molecule's landing in its adsorbed state are assumed to have no barrier. An atom joins or leaves a solid, with no barrier, as a bare adatom. On a flat face a lone one usually lies well above the solid, so the last ligand may leave more easily at a real step or island. A metal atom can also do so with one of the face's O, as at a kink, and in a further run with one halogen. Either can give etching, which may or may not be real. Where DFT's layers of a compound film's own elements, or of Al or Zn, gather into islands, atoms also pass straight between those and the solids, which can speed etching as well as growth, though a step's values are a lone adatom's. Other atoms first have to leave theirs.", "simulation": "Our own mean-field rate equations, with 15 sites a nm² and nothing fitted to measurements, ran from the clean face for up to 100 cycles. Residues can go on building up for thousands, so even a growth that isn't marked as still changing may later fall, or stop. By-products never return, one with a metal, Si or B but no C or H leaves no faster than its vapour pressure in that functional allows (where it isn't also a reactant, and the calculated solids and 100 Pa of O2 can make it up; RPBE's is often many powers of ten above the others', and can give false etching), and the face keeps its structure. In a cycle, residues stay on top and block the face, and a solid that their chemical potentials favour is only noted. The precursor was also run by itself, on the steps that all its cycles on this face share, and once more with its metal's carbides, nitrides, oxides and phosphides free to grow and one atomic layer of the film within reach. Any carbon of its own can also become graphite, with no barrier, in a third such run, and in no other. In those three its own O, and its N except on a nitride, are crowded as its other fragments are. No other solid has a surface of its own, so the model can miss the growth of an oxide that ends a real window. The cycles ended sooner only where they repeated exactly, or were very slow to integrate. Any others are marked as still changing if their deposit varied by over 5% plus 0.005 atoms a nm² in the last 30, unless they swing. A swing's mean can depend on the time steps. Bare foreign adatoms that are under 1e-20 a site name no solid, unless the face also holds islands of them, or bare carbon chains.", "crowding": "A fragment's binding weakens as in DFT's layers of it, or of one with the same two or more atoms other than H, and steeply beyond the densest, which a small cell can make too sharp for a large ligand. Any other, and NH3, is raised by the layer's spreading pressure times its van der Waals footprint, and if it's volatile by at most its binding. Any attraction in DFT's layers is left out, unless single atoms gather into islands. A gas with a calculated vapour pressure counts as volatile above 1e-4 Pa, a sharp switch that can itself start or stop the growth. Only this cycle's own layers lend their curves, so another cycle on this face may crowd the same fragment differently. A molecule that may lie on top of the layer takes almost no room, so one that evaporates slowly can pile up past a layer. A metal complex's saddle is raised as its reactants are, and any other by the mean of its two sides. There are no hydrogen bonds between unlike species, so NH3 and H2O are hindered too much. In 5678 of our rev-vdW-DF2 calculations of a fragment or a saddle in a layer of another, made after this rule was chosen, the mean rise was 0.52 eV, and 0.80 eV by this rule, whose mean error was 0.50 eV (77% of the rises' mean size). 40% of those layers were of O, CO, Cl or F, and 75% on pure metals. A full layer can jam, since a step's products need their whole size in it, which can give a false lack of growth. Growth can be very sensitive to those sizes: making one residue 7% smaller cut one cycle's a hundredfold, and giving fragments that differ only in H their own sizes, in place of one, moved some onsets by over 200 K, in several functionals alike. The model also assumes that H crowds only H, that bare metal atoms crowd only each other, that a co-reactant's own O, N, halogen, Si, B, Al or Zn species crowd only each other (but for O beside a halide or oxide precursor), and that all the rest crowd each other. In DFT's layers those groups do crowd each other. The assumption stands in for a real layer's defects and for reactions on top of it, so the groups' amounts can add up to more than a real face holds. One further run has a single group. Where a layer was calculated in two cells, and its lone fragment binds more strongly in the wider one than in the narrower, that gain is left out, as is any smaller repulsion."}, "checks_against_measurements": ["This model missed our pass mark against published processes (70% of each outcome right, and temperatures within 50 K, better than guessing their median and 75% in order). So did an earlier version, whose cases guided its changes. It ran at its own doses, on flat faces, and is fitted to no case, but wasn't built blind to any. Growth counted, self-limited or not, at any temperature that the paper tried, unless one foreign solid stayed favoured. The figures are rev-vdW-DF2's. Its new cases are too few for a pass. Of 6 processes that grew the metal, it grew it in 3, but all of those are just old cases with one more dose. In 6 that grew an oxide or a nitride, it grew no metal, but nothing else either. For 7 precursors, its temperatures of decomposition were a mean 219 K from the published ones (42% of the absolute temperature; +162 K with its sign), or 120 K (23%; +40 K) if their carbon can become graphite, against 85 K for guessing their median. Many of the published ones are only upper bounds, and one is disputed. On the old cases, which are no test of the changes, it grew the metal in 19 of the 24 that did (RPBE in 4, and rev-vdW-DF2 in 2 if every adsorbate crowds every other), and wrongly in 3 of the 11 that didn't. It was off by 78 K (16%; +58 K) in 18 lowest reported temperatures of growth, against 47 K for guessing, and by 267 K (50%; +255 K) in 8 of decomposition, or 126 K (24%; +37 K) with graphite, against 86 K. Temperatures outside 50 to 650 °C count as those ends, and without graphite 9 of the 15 precursors didn't decompose below 650 °C. Most of the processes that grew the metal burn the ligands of Ru, Rh or Ir, and none confirms the model's growth from a chloride, or of a silicide or an aluminide.", "Against the tabulated enthalpies of 26 whole reactions of 12 precursors (halides, carbonyls and RuO₄), for each molecule of precursor, the mean absolute error was 1.57 eV (47% of the mean size) in rev-vdW-DF2, 1.59 (47%) in r²SCAN+rVV10, 1.94 (57%) in optB88-vdW and 1.76 (52%) in RPBE. Every one was too far uphill in every method, so the methods' spread doesn't show this error. VASP repeated three of them in all but RPBE, and was a further 0.05 to 0.36 eV uphill (2% to 13% of the error). In rev-vdW-DF2, 93 differences between them of over 0.3 eV (5.1 on average) were 15% off, and 95% had the right sign. So rev-vdW-DF2 missed our pass mark (0.5 eV and 15%). For 3 that burn two precursors' ligands, the mean absolute error was 5.53 eV (8.9% of the mean size) in rev-vdW-DF2, 4.46 (7.1%) in r²SCAN+rVV10, 5.67 (9.1%) in optB88-vdW and 4.88 (7.8%) in RPBE. So rev-vdW-DF2 missed our pass mark (the same).", "Against 15 barriers of small molecules on Ru, Rh, Ir and NiAl, derived from measurements (three are those of functionals that match molecular beams, one of them RPBE), the mean absolute error was 0.41 eV (46% of the mean size) in rev-vdW-DF2, 0.50 (55%) in r²SCAN+rVV10, 0.35 (39%) in optB88-vdW and 0.16 (18%) in RPBE. On average rev-vdW-DF2 put the 7 from the gas 0.56 eV (77%) too low, the 5 splittings on the surface 0.29 eV (31%) too low and the 3 recombinations 0.28 eV (22%) too high. In rev-vdW-DF2, 29 differences between them of over 0.2 eV (0.87 on average) were 58% off, and 86% had the right sign. So rev-vdW-DF2 missed our pass mark (0.2 eV and 25%, with differences under 50% off and 85% right in sign). RPBE met it. Trends between faces are barely tested. No measured case had a halogen, a precursor or a large ligand, or was on Mo or a silicide.", "Against 9 binding energies of H, O and small molecules on Ru, Rh and Ir, derived from measurements, the mean absolute error was 0.33 eV (29% of the mean size) in rev-vdW-DF2, 0.49 (43%) in r²SCAN+rVV10, 0.33 (29%) in optB88-vdW and 0.29 (25%) in RPBE. In rev-vdW-DF2, all of them were too strong. RPBE's error is mostly that of NH₃ and two alkanes, which it binds too weakly or not at all. In rev-vdW-DF2, 7 differences between them of over 0.2 eV (0.61 on average) were 25% off, and 100% had the right sign. So rev-vdW-DF2 missed our pass mark (0.2 eV and 25%, with differences under 50% off and 85% right in sign). Trends between faces are barely tested. No measured case had a halogen, a precursor or a large ligand, or was on Mo or a compound."], "this_network": {"fragments": 63, "steps": {"with a saddle": 86, "with an estimated top": 3}, "layers": 14}, "how_steps_are_given": "Each functional's list is the reaction energy and the barrier (electronic, in eV), and log10 of the rate constant per second at 200, 300 and 400 °C. All are for the bare face, and count from reactants that lie apart, so crowding changes them. A rate is the constant times each reactant's coverage, and a landing's is for one site at its dose's pressure. The bonds and the prefactor are rev-vdW-DF2's, and the prefactor goes with the electronic barrier at 300 °C. The lists of fastest steps rank only scissions, chosen transfers and desorption, and not additions or most other reverse steps, which may be faster.", "cycle": {"simulation": "rev-vdW-DF2's at 350 °C", "outcome": "self-limited growth", "its last cycle's balance for each Rh atom, to two figures, without traces but with side reactions, which an endless supply of gas can make huge": "Rh(C2H4)2Cp(g) + 7.7 H2(g) + 0.86 NH3(g) → Rh(s) + C2H4(g) + 0.32 HCN(g) + 0.27 N2(g) + 6.7 CH4(g)", "route": "One closed route along that cycle's net flows, for one unit of Rh. Others run beside it, so its net reaction needn't be the balance. On balance this route takes up no NH3.", "net": {"reaction": "Rh(C2H4)2Cp(g) + 23/2 H2(g) → Rh(s) + 9 CH4(g)", "electronic energy, and free energy at 200, 300 and 400 °C with each gas at 1 bar, in eV": {"rev-vdW-DF2": [-10.4, -7.09, -6.76, -6.38], "r²SCAN+rVV10": [-11.52, -8.21, -7.87, -7.5], "optB88-vdW": [-10.36, -7.05, -6.72, -6.34], "RPBE": [-11.36, -8.05, -7.71, -7.34]}, "agreement": "The functionals agree on the sign at 300 °C, where they differ by up to 1.15 eV, or 16% of its mean size.", "by_other_methods": {"about": "Enthalpy at 298 K, partly from measurement. The gases and the solid's free atoms are in each method, in Gaussians, with rev-vdW-DF2's vibrations. The atoms condense by their elements' measured enthalpies of sublimation (CRC Handbook, 2000), and a compound forms from its elements in rev-vdW-DF2. It has no spin–orbit coupling, whose lowering of a heavy atom would put deposition further downhill. No rate or simulation uses it. Against the tabulated enthalpies of 12 reductions of gaseous halides and oxides by H₂, the mean absolute error was 0.46 eV (20% of the mean size) in ωB97M-V, 0.55 (23%) in ωB97M(2) and 0.35 (15%) in CCSD(T). So ωB97M-V missed our pass mark (0.5 eV and 15%). On the 26 reactions by which the slabs' methods were checked, the mean absolute error was 0.72 eV (21% of the mean size) in ωB97M-V, 0.85 (25%) in ωB97M(2) and 0.32 (9.4%) in CCSD(T). On the 3 that burn ligands, the mean absolute error was 1.68 eV (2.7% of the mean size) in ωB97M-V, 1.68 (2.7%) in ωB97M(2) and 0.32 (2.1%) in CCSD(T) (on the 1 that gave a value). No scored case had Rh or Ir.", "enthalpy_at_25_°C_eV": {"CCSD(T)": -9.34, "ωB97M-V": -10.12, "ωB97M(2)": -9.44}}}, "doses": [{"dose": "Rh(C2H4)2Cp", "sum": "Rh(C2H4)2Cp(g) → Rh(s) + CCHCHCHC* + CCHCHC* + 4 H2(g)", "steps": [{"step": "Rh(C2H4)2Cp(g) → Rh(C2H4)2(Cp)*", "rev-vdW-DF2": [-1.41, 0.0, 3.7, 3.7, 3.7], "r²SCAN+rVV10": [-1.77, 0.0, 3.7, 3.7, 3.7], "optB88-vdW": [-1.38, 0.0, 3.7, 3.7, 3.7], "RPBE": [0.27, 0.27, -3.8, -3.2, -2.7]}, {"step": "Rh(C2H4)2(Cp)* → Rh(C2H4)2* + (Cp)*", "note": "Its top isn't a converged saddle, but is held where a learned potential's was.", "rev-vdW-DF2": [-1.89, 0.54, 8.0, 8.9, 9.6], "r²SCAN+rVV10": [-2.1, 0.61, 7.2, 8.3, 9.0], "optB88-vdW": [-1.87, 0.51, 8.3, 9.2, 9.8], "RPBE": [-1.26, 0.46, 8.8, 9.6, 10.2], "log10_prefactor": 13.7}, {"step": "Rh(C2H4)2* → Rh(C2H4)* + C2H4*", "rev-vdW-DF2": [-0.11, 0.09, 11.3, 11.4, 11.5], "r²SCAN+rVV10": [-0.08, 0.11, 11.2, 11.4, 11.5], "optB88-vdW": [-0.11, 0.11, 11.2, 11.3, 11.4], "RPBE": [-0.23, 0.16, 10.7, 10.9, 11.1], "bonds_at_the_saddle": "Rh–C 2.60 Å", "log10_prefactor": 12.3}, {"step": "(Cp)* → CHCHCHCHCH*", "rev-vdW-DF2": [0.36, 1.14, 1.6, 3.6, 5.0], "r²SCAN+rVV10": [0.31, 1.17, 1.3, 3.3, 4.8], "optB88-vdW": [0.44, 1.2, 0.9, 3.0, 4.5], "RPBE": [0.47, 1.23, 0.6, 2.8, 4.3], "bonds_at_the_saddle": "C–C 1.99 Å", "log10_prefactor": 13.6}, {"step": "CHCHCHCHCH* → CHCHCHCHC* + H*", "rev-vdW-DF2": [-0.25, 0.33, 10.6, 11.1, 11.4], "r²SCAN+rVV10": [-0.31, 0.31, 10.8, 11.2, 11.5], "optB88-vdW": [-0.2, 0.38, 10.0, 10.6, 11.0], "RPBE": [-0.22, 0.37, 10.2, 10.7, 11.1], "bonds_at_the_saddle": "C–H 1.57 Å", "log10_prefactor": 13.9}, {"step": "CHCHCHCHC* → CCHCHCHC* + H*", "rev-vdW-DF2": [-0.23, 0.39, 10.6, 11.1, 11.6], "r²SCAN+rVV10": [-0.3, 0.35, 11.0, 11.5, 11.9], "optB88-vdW": [-0.21, 0.42, 10.2, 10.8, 11.3], "RPBE": [-0.27, 0.37, 10.8, 11.3, 11.7], "bonds_at_the_saddle": "C–H 1.50 Å", "log10_prefactor": 14.5}, {"step": "Rh(C2H4)* → Rh* + C2H4*", "rev-vdW-DF2": [0.35, 0.52, 6.8, 7.7, 8.4], "r²SCAN+rVV10": [0.32, 0.46, 7.4, 8.2, 8.8], "optB88-vdW": [0.35, 0.52, 6.7, 7.7, 8.3], "RPBE": [0.61, 0.83, 3.4, 4.9, 6.0], "bonds_at_the_saddle": "Rh–C 2.78 Å", "log10_prefactor": 12.3}, {"step": "C2H4* → CH2CH* + H*", "times": "2", "rev-vdW-DF2": [-0.07, 0.45, 9.0, 9.5, 9.9], "r²SCAN+rVV10": [-0.17, 0.44, 9.0, 9.6, 10.0], "optB88-vdW": [0.08, 0.56, 7.8, 8.6, 9.1], "RPBE": [0.13, 0.62, 7.2, 8.1, 8.7], "bonds_at_the_saddle": "C–H 1.61 Å", "log10_prefactor": 13.5}, {"step": "CH2CH* → C2H2* + H*", "times": "2", "rev-vdW-DF2": [-0.42, 0.22, 11.4, 11.7, 11.9], "r²SCAN+rVV10": [-0.46, 0.21, 11.4, 11.7, 11.9], "optB88-vdW": [-0.37, 0.27, 10.8, 11.2, 11.5], "RPBE": [-0.35, 0.28, 10.8, 11.1, 11.4], "bonds_at_the_saddle": "C–H 1.50 Å", "log10_prefactor": 13.6}, {"step": "C2H2* → 2 CH*", "rev-vdW-DF2": [-0.46, 0.68, 6.0, 7.1, 8.0], "r²SCAN+rVV10": [-0.57, 0.65, 6.3, 7.4, 8.2], "optB88-vdW": [-0.4, 0.73, 5.4, 6.7, 7.6], "RPBE": [-0.4, 0.72, 5.5, 6.8, 7.7], "bonds_at_the_saddle": "C–C 2.31 Å", "log10_prefactor": 13.1}, {"step": "C2H2* → CHC* + H*", "rev-vdW-DF2": [0.27, 0.97, 4.6, 6.2, 7.3], "r²SCAN+rVV10": [0.17, 0.93, 5.1, 6.6, 7.7], "optB88-vdW": [0.4, 1.09, 3.3, 5.1, 6.4], "RPBE": [0.39, 1.09, 3.3, 5.1, 6.4], "bonds_at_the_saddle": "C–H 1.61 Å", "log10_prefactor": 14.7}, {"step": "CHC* + CH* → CHCHC*", "rev-vdW-DF2": [0.07, 1.21, 0.1, 2.3, 3.9], "r²SCAN+rVV10": [0.16, 1.35, -1.4, 1.2, 2.9], "optB88-vdW": [0.0, 1.17, 0.5, 2.7, 4.2], "RPBE": [0.01, 1.19, 0.3, 2.5, 4.1], "bonds_at_the_saddle": "C–C 2.00 Å", "log10_prefactor": 13.0}, {"step": "CHCHC* + CH* → CHCHCHC*", "rev-vdW-DF2": [0.0, 0.92, 3.0, 4.7, 5.9], "r²SCAN+rVV10": [0.09, 1.05, 1.6, 3.6, 5.0], "optB88-vdW": [0.0, 0.94, 2.7, 4.5, 5.7], "RPBE": [0.01, 0.95, 2.7, 4.5, 5.7], "bonds_at_the_saddle": "C–C 1.94 Å", "log10_prefactor": 12.8}, {"step": "CHCHCHC* → CCHCHC* + H*", "rev-vdW-DF2": [-0.25, 0.33, 10.8, 11.2, 11.5], "r²SCAN+rVV10": [-0.31, 0.3, 11.0, 11.4, 11.7], "optB88-vdW": [-0.21, 0.38, 10.2, 10.7, 11.1], "RPBE": [-0.23, 0.36, 10.4, 10.9, 11.3], "bonds_at_the_saddle": "C–H 1.57 Å", "log10_prefactor": 14.1}, {"step": "2 H* → H2*, with no saddle by assumption", "times": "4", "note": "Many starts of H2* fell apart as they relaxed on the learned potential PET-MAD, so the simulation lets it split and rejoin with no saddle, beside any path that has one. DFT didn't test that.", "reaction_energy_eV": {"rev-vdW-DF2": 0.57, "r²SCAN+rVV10": 0.62, "optB88-vdW": 0.53, "RPBE": 0.53}}, {"step": "H2* → H2(g)", "times": "4", "rev-vdW-DF2": [0.47, 0.47, 9.4, 10.2, 10.7], "r²SCAN+rVV10": [0.65, 0.65, 7.4, 8.6, 9.3], "optB88-vdW": [0.39, 0.39, 10.3, 10.9, 11.3], "RPBE": [0.22, 0.22, 12.0, 12.3, 12.6], "log10_prefactor": 14.3}, {"step": "Rh* → Rh(s)", "reaction_energy_eV": {"rev-vdW-DF2": -1.55, "r²SCAN+rVV10": -1.62, "optB88-vdW": -1.47, "RPBE": -1.36}}]}, {"dose": "H2", "sum": "CCHCHCHC* + CCHCHC* + 31/2 H2(g) → 9 CH4(g)", "steps": [{"step": "H2(g) → H2*", "times": "31/2", "rev-vdW-DF2": [-0.47, 0.0, 5.8, 5.7, 5.7], "r²SCAN+rVV10": [-0.65, 0.0, 5.8, 5.7, 5.7], "optB88-vdW": [-0.39, 0.0, 5.8, 5.7, 5.7], "RPBE": [-0.22, 0.0, 5.8, 5.7, 5.7]}, {"step": "H2* → 2 H*", "times": "31/2", "rev-vdW-DF2": [-0.57, 0.02, 13.0, 13.1, 13.1], "r²SCAN+rVV10": [-0.62, 0.01, 13.0, 13.1, 13.1], "optB88-vdW": [-0.53, 0.04, 13.0, 13.1, 13.1], "RPBE": [-0.53, 0.03, 13.0, 13.1, 13.1], "bonds_at_the_saddle": "H–H 1.17 Å", "log10_prefactor": 13.3}, {"step": "CCHCHCHC* + H* → CHCHCHCHC*", "rev-vdW-DF2": [0.23, 0.62, 6.4, 7.6, 8.4], "r²SCAN+rVV10": [0.3, 0.65, 6.1, 7.3, 8.2], "optB88-vdW": [0.21, 0.63, 6.3, 7.5, 8.3], "RPBE": [0.27, 0.64, 6.2, 7.4, 8.3], "bonds_at_the_saddle": "C–H 1.50 Å", "log10_prefactor": 13.0}, {"step": "CHCHCHCHC* → CHCHCHC* + CH*", "rev-vdW-DF2": [0.06, 1.15, 1.6, 3.7, 5.1], "r²SCAN+rVV10": [-0.03, 1.19, 1.2, 3.3, 4.8], "optB88-vdW": [0.15, 1.14, 1.7, 3.7, 5.2], "RPBE": [0.12, 1.09, 2.3, 4.2, 5.6], "bonds_at_the_saddle": "C–C 1.96 Å", "log10_prefactor": 13.8}, {"step": "CCHCHC* + H* → CHCHCHC*", "rev-vdW-DF2": [0.25, 0.58, 7.1, 8.2, 9.0], "r²SCAN+rVV10": [0.31, 0.62, 6.7, 7.8, 8.7], "optB88-vdW": [0.21, 0.58, 7.0, 8.1, 8.9], "RPBE": [0.23, 0.59, 7.0, 8.1, 8.9], "bonds_at_the_saddle": "C–H 1.57 Å", "log10_prefactor": 13.3}, {"step": "CHCHCHC* → CHCHC* + CH*", "times": "2", "rev-vdW-DF2": [0.0, 0.92, 3.6, 5.3, 6.4], "r²SCAN+rVV10": [-0.09, 0.96, 3.2, 4.9, 6.1], "optB88-vdW": [0.0, 0.94, 3.4, 5.1, 6.3], "RPBE": [-0.01, 0.94, 3.5, 5.1, 6.3], "bonds_at_the_saddle": "C–C 1.94 Å", "log10_prefactor": 13.4}, {"step": "CHCHC* → CHC* + CH*", "times": "2", "rev-vdW-DF2": [-0.07, 1.14, 2.0, 4.1, 5.5], "r²SCAN+rVV10": [-0.16, 1.19, 1.5, 3.6, 5.1], "optB88-vdW": [0.0, 1.17, 1.7, 3.8, 5.2], "RPBE": [-0.01, 1.18, 1.6, 3.7, 5.2], "bonds_at_the_saddle": "C–C 2.00 Å", "log10_prefactor": 14.1}, {"step": "CHC* + H* → C2H2*", "times": "2", "rev-vdW-DF2": [-0.27, 0.7, 6.0, 7.3, 8.3], "r²SCAN+rVV10": [-0.17, 0.75, 5.4, 6.8, 7.8], "optB88-vdW": [-0.4, 0.7, 6.0, 7.3, 8.3], "RPBE": [-0.39, 0.7, 6.0, 7.3, 8.2], "bonds_at_the_saddle": "C–H 1.61 Å", "log10_prefactor": 13.5}, {"step": "C2H2* → 2 CH*", "times": "2", "values": "as above"}, {"step": "CH* + H* → CH2*", "times": "9", "rev-vdW-DF2": [0.59, 0.64, 6.3, 7.5, 8.4], "r²SCAN+rVV10": [0.65, 0.69, 5.7, 7.1, 8.0], "optB88-vdW": [0.56, 0.64, 6.3, 7.6, 8.4], "RPBE": [0.55, 0.62, 6.6, 7.8, 8.6], "bonds_at_the_saddle": "C–H 1.44 Å", "log10_prefactor": 13.2}, {"step": "CH2* + H* → CH3*", "times": "9", "rev-vdW-DF2": [0.18, 0.59, 6.7, 7.9, 8.7], "r²SCAN+rVV10": [0.23, 0.64, 6.1, 7.4, 8.3], "optB88-vdW": [0.12, 0.58, 6.8, 7.9, 8.8], "RPBE": [0.14, 0.58, 6.8, 7.9, 8.8], "bonds_at_the_saddle": "C–H 1.58 Å", "log10_prefactor": 13.1}, {"step": "CH3* + H* → CH4*", "times": "9", "rev-vdW-DF2": [0.05, 0.67, 6.7, 8.0, 9.0], "r²SCAN+rVV10": [0.22, 0.79, 5.3, 6.9, 8.1], "optB88-vdW": [-0.15, 0.57, 7.7, 8.9, 9.8], "RPBE": [-0.47, 0.44, 9.0, 10.0, 10.7], "bonds_at_the_saddle": "C–H 1.55 Å", "log10_prefactor": 13.9}, {"step": "CH4* → CH4(g)", "times": "9", "rev-vdW-DF2": [0.14, 0.14, 11.2, 11.3, 11.3], "r²SCAN+rVV10": [0.21, 0.21, 10.6, 10.8, 10.9], "optB88-vdW": [0.19, 0.19, 10.8, 10.9, 11.0], "RPBE": [-0.11, 0.0, 13.0, 13.1, 13.1], "log10_prefactor": 12.6}]}]}, "competing_reactions": {"fastest_steps_of_each_reactant_and_ligand": {"Rh(C2H4)2(Cp)*": [{"step": "Rh(C2H4)2(Cp)* → Rh(C2H4)2* + (Cp)*", "values": "as above"}, {"step": "Rh(C2H4)2(Cp)* → Rh(cyclo[CCHCHCHCH])(C2H4)2* + H*", "rev-vdW-DF2": [-1.73, 0.59, 7.9, 8.8, 9.4], "r²SCAN+rVV10": [-1.95, 0.61, 7.6, 8.6, 9.3], "optB88-vdW": [-1.64, 0.6, 7.7, 8.7, 9.3], "RPBE": [-0.91, 0.58, 8.0, 8.9, 9.5], "bonds_at_the_saddle": "C–H 1.56 Å", "log10_prefactor": 13.9}, {"step": "Rh(C2H4)2(Cp)* + H* → Rh(C2H4)2* + CpH*", "note": "Its top isn't a converged saddle, but is held where a learned potential's was.", "rev-vdW-DF2": [-1.26, 0.9, 3.9, 5.5, 6.7], "r²SCAN+rVV10": [-1.38, 1.0, 2.8, 4.6, 5.9], "optB88-vdW": [-1.32, 0.87, 4.2, 5.8, 6.9], "RPBE": [-0.73, 0.64, 6.6, 7.8, 8.6], "log10_prefactor": 13.5}, {"step": "Rh(C2H4)2(Cp)* → Rh(C2H4)2Cp(g)", "rev-vdW-DF2": [1.41, 1.41, 2.7, 5.2, 6.9], "r²SCAN+rVV10": [1.77, 1.77, -1.2, 2.0, 4.2], "optB88-vdW": [1.38, 1.38, 3.0, 5.5, 7.2], "RPBE": [-0.27, 0.0, 13.0, 13.1, 13.1], "log10_prefactor": 17.6}], "NH3*": [{"step": "NH3* → NH3(g)", "rev-vdW-DF2": [1.14, 1.14, 4.3, 6.2, 7.5], "r²SCAN+rVV10": [1.26, 1.26, 3.0, 5.1, 6.5], "optB88-vdW": [1.13, 1.13, 4.4, 6.2, 7.5], "RPBE": [0.59, 0.59, 10.1, 11.0, 11.6], "log10_prefactor": 16.2}, {"step": "NH3* + NH* → 2 NH2*", "rev-vdW-DF2": [0.42, 1.15, 1.4, 3.3, 4.6], "r²SCAN+rVV10": [0.39, 1.19, 1.0, 2.9, 4.3], "optB88-vdW": [0.41, 1.15, 1.4, 3.3, 4.6], "RPBE": [0.48, 1.18, 1.1, 3.1, 4.4], "bonds_at_the_saddle": "N–H 1.21 Å, H–N 1.38 Å", "log10_prefactor": 13.4}, {"step": "NH3* + N* → NH2* + NH*", "rev-vdW-DF2": [0.05, 1.18, 1.1, 3.0, 4.3], "r²SCAN+rVV10": [0.06, 1.26, 0.1, 2.2, 3.7], "optB88-vdW": [0.04, 1.16, 1.2, 3.1, 4.4], "RPBE": [0.16, 1.21, 0.7, 2.6, 4.0], "bonds_at_the_saddle": "N–H 1.15 Å, N–H 1.61 Å", "log10_prefactor": 13.3}, {"step": "NH3* → NH2* + H*", "rev-vdW-DF2": [0.13, 1.37, -0.7, 1.6, 3.2], "r²SCAN+rVV10": [0.05, 1.38, -0.8, 1.5, 3.1], "optB88-vdW": [0.19, 1.42, -1.3, 1.1, 2.7], "RPBE": [0.29, 1.52, -2.3, 0.2, 2.0], "bonds_at_the_saddle": "N–H 1.43 Å", "log10_prefactor": 13.6}], "H2*": [{"step": "H2* → 2 H*", "values": "as above"}, {"step": "H2* → H2(g)", "values": "as above"}], "C2H4*": [{"step": "C2H4* → CH2CH* + H*", "values": "as above"}, {"step": "C2H4* → C2H4(g)", "rev-vdW-DF2": [1.26, 1.26, 3.3, 5.4, 6.9], "r²SCAN+rVV10": [1.49, 1.49, 0.7, 3.3, 5.1], "optB88-vdW": [1.23, 1.23, 3.6, 5.7, 7.2], "RPBE": [0.51, 0.51, 11.2, 12.0, 12.5], "log10_prefactor": 16.5}, {"step": "C2H4* → 2 CH2*", "rev-vdW-DF2": [0.23, 1.23, 0.4, 2.6, 4.1], "r²SCAN+rVV10": [0.11, 1.25, 0.2, 2.4, 3.9], "optB88-vdW": [0.42, 1.32, -0.6, 1.7, 3.4], "RPBE": [0.47, 1.39, -1.3, 1.1, 2.8], "bonds_at_the_saddle": "C–C 1.97 Å", "log10_prefactor": 13.4}], "(Cp)*": [{"step": "(Cp)* → cyclo[CCHCHCHCH]* + H*", "rev-vdW-DF2": [0.69, 1.13, 2.8, 4.7, 6.0], "r²SCAN+rVV10": [0.66, 1.16, 2.6, 4.5, 5.9], "optB88-vdW": [0.74, 1.19, 2.3, 4.2, 5.6], "RPBE": [0.74, 1.19, 2.3, 4.2, 5.6], "bonds_at_the_saddle": "C–H 1.71 Å", "log10_prefactor": 14.7}, {"step": "(Cp)* → CHCHCHCHCH*", "values": "as above"}]}, "the_precursor_alone": {"about": "One dose and purge of the precursor on the clean face at 400 °C, in rev-vdW-DF2's simulation.", "gases_given_off_less_taken_up_per_nm2": {"H2(g)": 6.1, "C2H4(g)": 2.4, "Rh(C2H4)2Cp(g)": -2.3}, "left_on_each_nm2": {"CCHCHC*": 3.1, "CCHCHCHC*": 0.63, "C*": 0.25}, "one_of_its_routes": "Rh(C2H4)2Cp(g) → Rh(s) + CCHCHCHC* + 2 C2H4(g) + H2(g)", "steps": [{"step": "Rh(C2H4)2Cp(g) → Rh(C2H4)2(Cp)*", "values": "as above"}, {"step": "Rh(C2H4)2(Cp)* → Rh(cyclo[CCHCHCHCH])(C2H4)2* + H*", "values": "as above"}, {"step": "Rh(cyclo[CCHCHCHCH])(C2H4)2* → Rh(C2H4)2* + cyclo[CCHCHCHCH]*", "rev-vdW-DF2": [0.53, 0.53, 7.2, 8.2, 8.9], "r²SCAN+rVV10": [0.51, 0.61, 6.2, 7.4, 8.2], "optB88-vdW": [0.51, 0.51, 7.9, 8.8, 9.4], "RPBE": [0.4, 0.4, 8.7, 9.5, 10.0], "bonds_at_the_saddle": "Rh–C 2.85 Å", "log10_prefactor": 12.9}, {"step": "Rh(C2H4)2* → Rh(C2H4)* + C2H4*", "values": "as above"}, {"step": "cyclo[CCHCHCHCH]* → CHCHCHCHC*", "rev-vdW-DF2": [-0.57, 0.85, 4.3, 5.8, 6.9], "r²SCAN+rVV10": [-0.67, 0.87, 4.1, 5.6, 6.7], "optB88-vdW": [-0.51, 0.9, 3.8, 5.4, 6.5], "RPBE": [-0.5, 0.89, 3.9, 5.4, 6.6], "bonds_at_the_saddle": "C–C 1.98 Å", "log10_prefactor": 13.3}, {"step": "CHCHCHCHC* → CCHCHCHC* + H*", "values": "as above"}, {"step": "Rh(C2H4)* → Rh* + C2H4*", "values": "as above"}, {"step": "C2H4* → C2H4(g)", "times": "2", "values": "as above"}, {"step": "2 H* → H2*, with no saddle by assumption", "values": "as above"}, {"step": "H2* → H2(g)", "values": "as above"}, {"step": "Rh* → Rh(s)", "values": "as above"}]}, "by_thermodynamics": {"about": "Each reactant's most favourable overall reaction by itself or with the film, whatever its rate, among the calculated solids and this network's gases, by rev-vdW-DF2's free energy at 300 °C.", "Rh(C2H4)2Cp": {"reaction": "Rh(C2H4)2Cp(g) → Rh(s) + 23/4 C(s) + 13/4 CH4(g)", "electronic energy, and free energy at 200, 300 and 400 °C with each gas at 1 bar, in eV": {"rev-vdW-DF2": [-4.73, -6.01, -6.25, -6.48], "r²SCAN+rVV10": [-4.85, -6.12, -6.36, -6.59], "optB88-vdW": [-4.82, -6.1, -6.34, -6.57], "RPBE": [-3.99, -5.27, -5.51, -5.74]}, "agreement": "The functionals agree on the sign at 300 °C, where they differ by up to 0.85 eV, or 14% of its mean size."}, "NH3": {"reaction": "NH3(g) → 3/2 H2(g) + 1/2 N2(g)", "electronic energy, and free energy at 200, 300 and 400 °C with each gas at 1 bar, in eV": {"rev-vdW-DF2": [0.84, -0.01, -0.12, -0.24], "r²SCAN+rVV10": [0.99, 0.14, 0.03, -0.09], "optB88-vdW": [0.77, -0.08, -0.19, -0.31], "RPBE": [0.8, -0.05, -0.16, -0.28]}, "agreement": "The functionals disagree on the sign at 300 °C, where they differ by up to 0.22 eV, or 176% of its mean size."}, "H2": "none"}, "decomposition_in_the_gas": {"method": "Single points in Gaussian bases in our DFT code, on PBE0-D3(BJ) structures, for the single steps that a search with the learned potential OrbMol-v2 found likeliest. Saddles have transition-state theory's rates, and bonds that break without one a ceiling, from rejoining at every collision. The rates are for 10 Pa of the vapour in 100 Pa of N2, and are forward ones alone, so less is lost where the products rejoin. Surfaces, chains and routes of several steps aren't counted, and can be far faster. Against 5 measured rates of silanes' and aluminium alkyls' eliminations at high pressure, the rates were off by a mean factor of 18.1 in ωB97M-V, 19.8 in PBE0-D3(BJ) and 86.0 in r²SCAN-D4. As free-energy barriers, in ωB97M-V, 8 differences between them of over 0.2 eV (0.68 on average) were 29% off, and 100% had the right sign. So ωB97M-V missed our pass mark (tenfold, with differences under 50% off and 85% right in sign). No transition metal's rate was checked, nor the slowing at low pressure. These rates aren't in the simulation.", "Rh(C2H4)2Cp": {"fastest_at_400_°C": "Rh(C2H4)2Cp → Rh(C2H4)Cp + C2H4", "log10 of a ceiling on the calculated channels' forward rate per second at 200, 300 and 400 °C": {"ωB97M-V": [0.8, 3.8, 5.6], "PBE0-D3(BJ)": [-0.7, 2.6, 4.8], "r²SCAN-D4": [-1.7, 1.7, 4.1], "ωB97M(2)": [-1.8, 1.7, 4.1], "CCSD(T)": [-0.9, 2.4, 4.7]}}, "NH3": {"fastest_at_400_°C": "NH3 → NH2 + H", "log10 of a ceiling on the calculated channels' forward rate per second at 200, 300 and 400 °C": {"ωB97M-V": [-38.2, -29.6, -23.6], "PBE0-D3(BJ)": [-36.8, -28.6, -22.7], "r²SCAN-D4": [-36.3, -28.1, -22.3], "ωB97M(2)": [-38.4, -29.8, -23.8], "CCSD(T)": [-37.9, -29.4, -23.5]}}, "H2": {"fastest_at_400_°C": "H2 → 2 H", "log10 of a ceiling on the calculated channels' forward rate per second at 200, 300 and 400 °C": {"ωB97M-V": [-39.8, -31.6, -25.8], "PBE0-D3(BJ)": [-38.0, -30.1, -24.5], "r²SCAN-D4": [-39.4, -31.3, -25.6], "ωB97M(2)": [-39.8, -31.6, -25.8], "CCSD(T)": [-40.2, -31.9, -26.1]}}}}, "simulated_growth": {"about": "Simulated every 25 °C. Growth is the metal's atoms a nm² in the last cycle, and counts from 0.15. It's unlimited, as in chemical vapour deposition, if it's over 30 or if a dose of the precursor by itself still deposits over a quarter as much after 200 to 1,900 s of it, on the shared steps, which lack any traps or routes that this cycle's add. That deposit may then still be changing, by tenfold or more. What one reactant deposits otherwise is named at about that share, and etching is a net loss of the metal. Such rates assume an endless supply of gas. Self-limited growth needn't be saturated, since the cycle may clear the residues that stop a reactant by itself. A window is where growth is self-limited, the metal's share of the deposit is within 9 at.% of the film's, the precursor doesn't go on depositing with its residues, and no foreign solid is named. One is named only if it's favoured at the end of every dose (in unlimited growth, of the precursor's), among the elements and the incomplete set of compounds, nearly all binary, that were calculated. The face also has to hold over one atom a nm² of each of its foreign elements, even if only in whole ligands, so a solid may be favoured within a window too. Of several, the one that gains most for each of its atoms is named, though another may be more stable. Where the cycles swing, and no solid passes that test in all of them, one that passes it in over half of them is named. All four functionals put every checked deposition from a halide, a carbonyl or RuO4 too far uphill, by about half of its enthalpy's mean size, so a lack of growth, or etching, may be false even where they agree.", "doubt": "The precursor's carbon has no sink in the model's main runs, so any that stays shuts the face, and limits the growth by assumption. A lack of deposition by the precursor alone, or a window's upper end, is therefore no sign that it's stable. In the other limit, if its carbon can also become graphite with no barrier, which may be too easy, the precursor alone first goes on depositing at 350 °C in rev-vdW-DF2. Only bare C atoms and chains become graphite, so any other fragments can jam the face, and delay that by over 100 K. At 200 °C in r²SCAN+rVV10 the cycles don't settle, but swing, and their mean is given. Such swings need the model's uniform layer, and may not be real.", "rev-vdW-DF2": {"outcomes": {"50 °C": "no growth of Rh", "75 to 200 °C": "no growth of Rh, with solid C favoured", "225 to 275 °C": "self-limited growth, with solid C favoured", "300 to 650 °C": "self-limited growth"}, "°C": [100, 150, 200, 250, 300, 350, 400], "Rh in a cycle": [0.025, 0.032, 0.12, 1.0, 2.1, 2.2, 2.3], "Rh from the precursor alone, with no sink for its carbon": [0.012, 0, 0, 0, 0, 0.0053, 0], "Rh from the precursor alone, if its residues can form solids, and its carbon graphite, with no barrier": [0.028, 0, 0, 0, 0, 0.2, 3.4], "still_changing_in_the_last_cycle": "150 °C", "C left in broken ligands by its first dose": [7.7, 14, 15, 16, 16, 16, 16], "at_200_°C_where_the_cycles_give_no_growth": {"left_on_each_nm2": {"CCHCHC*": 3.2, "N*": 1.4, "CCHCHCHC*": 0.66}, "most_limiting_step": "CHCHCHCHC* → CHCHCHC* + CH*, in the dose and purge of H2. Its barrier on the bare face is 1.15 eV. Made ten times faster both ways, it raises the growth a few cycles later from 0.12 to 0.32, the most of 28 tried that pile up no residue. Over the last 20 of 200 more cycles the mean growth is 0.32 with that haste, and 0.12 without."}}, "r²SCAN+rVV10": {"outcomes": {"50 to 175 °C": "no growth of Rh", "200 to 650 °C": "self-limited growth"}, "°C": [100, 150, 200, 250, 300, 350, 400], "Rh in a cycle": [0.0083, 0.0079, 0.21, 1.6, 2.0, 2.1, 2.1], "Rh from the precursor alone, with no sink for its carbon": [0, 0.01, 0, 0, 0, 0, 0], "Rh from the precursor alone, if its residues can form solids, and its carbon graphite, with no barrier": [0, 0.0099, 0.0068, 0, 0, 0.01, 3.1], "still_changing_in_the_last_cycle": "175 °C", "where_the_layer_swings_from_cycle_to_cycle_so_that_the_last_ones'_mean_is_given": "200 °C", "C left in broken ligands by its first dose": [8.4, 13, 15, 16, 16, 16, 16], "at_175_°C_where_the_cycles_give_no_growth": {"left_on_each_nm2": {"CHCHC*": 4.6, "N*": 0.86, "CCHCHCHC*": 0.39, "H*": 0.22}, "most_limiting_step": "CHCHCHCHC* → CHCHCHC* + CH*, in the dose and purge of H2. Its barrier on the bare face is 1.19 eV. Made ten times faster both ways, it raises the growth a few cycles later from 0.015 to 0.56, the most of 22 tried that pile up no residue. Over the last 20 of 200 more cycles the mean growth is 0.56 with that haste, and 0.019 without."}}, "optB88-vdW": {"outcomes": {"50 °C": "no growth of Rh", "75 to 175 °C": "no growth of Rh, with solid C favoured", "200 to 275 °C": "self-limited growth, with solid C favoured", "300 to 650 °C": "self-limited growth"}, "°C": [100, 150, 200, 250, 300, 350, 400], "Rh in a cycle": [0.068, 0.074, 0.18, 1.0, 2.1, 2.3, 2.4], "Rh from the precursor alone, with no sink for its carbon": [0, 0, 0, 0, 0, 0.0054, 0], "Rh from the precursor alone, if its residues can form solids, and its carbon graphite, with no barrier": [0.0055, 0, 0, 0, 0, 0.11, 3.2], "C left in broken ligands by its first dose": [5.1, 13, 15, 16, 16, 16, 16], "at_175_°C_where_the_cycles_give_no_growth": {"left_on_each_nm2": {"CCHCHC*": 2.1, "N*": 1.6, "CCHCHCHC*": 1.2, "CHCHC*": 0.37}, "most_limiting_step": "None was found within a few cycles, but making CHCHCHC* → CHCHC* + CH* ten times faster both ways helps later. Over the last 20 of 200 more cycles the mean growth is 0.14 with that haste, and 0.085 without. No other step was followed so long."}}, "RPBE": {"outcomes": {"50 to 650 °C": "no growth of Rh"}, "°C": [100, 150, 200, 250, 300, 350, 400], "Rh in a cycle": [0, 0, 0, 0, 0, 0, 0], "Rh from the precursor alone, with no sink for its carbon": [0, 0, 0, 0, 0, 0, 0], "Rh from the precursor alone, if its residues can form solids, and its carbon graphite, with no barrier": [0, 0, 0, 0, 0, 0, 0], "C left in broken ligands by its first dose": [0, 0, 0, 0, 0, 0, 0], "at_400_°C_where_the_cycles_give_no_growth": {"left_on_each_nm2": {"N*": 1.5}, "most_limiting_step": "Rh(C2H4)2(Cp)* → Rh(C2H4)2* + (Cp)*, in the dose and purge of Rh(C2H4)2Cp. Its barrier on the bare face is 0.46 eV. Made ten times faster both ways, it raises the growth a few cycles later from 8.6e-05 to 0.00072, the most of 29 tried that pile up no residue. Over the last 20 of 200 more cycles the mean growth is 0.00072 with that haste, and 8.6e-05 without."}}, "rev-vdW-DF2, if every adsorbate crowds every other": {"50 °C": "no growth of Rh, with solid C favoured", "75 to 150 °C": "self-limited growth, with solid C favoured", "175 to 250 °C": "no growth of Rh, with solid C favoured", "275 to 300 °C": "self-limited growth, with solid C favoured", "325 to 650 °C": "self-limited growth"}}, "one_simulated_cycle": {"about": "Cycle 3 of rev-vdW-DF2's simulation at 350 °C, on each nm². Only the largest amounts are given.", "doses": [{"dose": "Rh(C2H4)2Cp", "gases_given_off_less_taken_up": {"H2(g)": 5.8, "Rh(C2H4)2Cp(g)": -2.2, "C2H4(g)": 1.9}, "left_after_its_purge": {"CCHCHCHC*": 2.0, "CCHCHC*": 1.4, "N*": 1.3}}, {"dose": "NH3", "gases_given_off_less_taken_up": {"H2(g)": 9.0, "NH3(g)": -6.0, "HCN(g)": 0.62, "N2(g)": 0.58}, "left_after_its_purge": {"N*": 5.5, "CCHCHC*": 1.9, "CCHCHCHC*": 1.5, "CN*": 0.059}}, {"dose": "H2", "gases_given_off_less_taken_up": {"H2(g)": -32, "CH4(g)": 14, "NH3(g)": 4.2, "C2H4(g)": 0.27, "HCN(g)": 0.069}, "left_after_its_purge": {"N*": 1.3}}]}, "simulated_window_up_to_400_°C": {"rev-vdW-DF2": "300 to 400 °C", "r²SCAN+rVV10": "200 to 400 °C", "optB88-vdW": "300 to 400 °C", "RPBE": "none", "agreement": "The functionals disagree on whether there is one.", "rev-vdW-DF2, if every adsorbate crowds every other": "325 to 400 °C", "what the precursor's own deposition leaves of each window if its carbon can also become graphite with no barrier": {"rev-vdW-DF2": "300 to 350 °C", "r²SCAN+rVV10": "200 to 375 °C", "optB88-vdW": "300 to 350 °C"}, "caveat": "Within rev-vdW-DF2's window, a long dose of the precursor by itself favours solid C. It might go on decomposing on that solid, which the model can't show, so a real window may end far lower.", "solids_within_a_cycle": "At 350 °C rev-vdW-DF2 favours solid C after Rh(C2H4)2Cp, by 0.92 eV an atom; and C after NH3, by 0.55 eV an atom. The model keeps such atoms on top, for another dose to remove, so a real film may be less pure, or that solid.", "self-limited growth, without the window's other conditions": {"rev-vdW-DF2": "225 to 400 °C", "r²SCAN+rVV10": "200 to 400 °C", "optB88-vdW": "200 to 400 °C", "RPBE": "none"}}}